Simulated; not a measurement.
{"formula": "SrPt3As", "space_group": "I4mm", "property": "electric field gradients and quadrupole couplings", "method": {"name": "r²SCAN", "program": "dft", "known_error": "In our tests on 74 crystals, 83 quadrupole couplings of various elements lay typically 10% from the measured ones, and within 25% four times in five, though small ones can be far off."}, "notes": ["The gradients are for atoms at rest. Vzz is the tensor's principal value of largest size. A coupling is the size of eQVzz/h, for the isotope's tabulated quadrupole moment Q (Stone, IAEA, INDC(NDS)-0833, 2021). A site's number counts its element's sites in the structure's order.", "Spin–orbit coupling is left out, which can move the gradients at and beside Pt. In our tests it moved some heavy elements' by next to nothing, and Bi's in Bi₂Se₃ by over half."], "caution": "Some of these results are doubtful; see the notes after them.", "structure": {"cell": {"a": 4.161, "c": 11.121}, "sites": [["Sr", "2a", 0, 0, 0], ["Pt", "2a", 0, 0, 0.4161], ["Pt", "4b", 0, 0.5, 0.2502], ["As", "2a", 0, 0, 0.629]], "relaxed_in": "r²SCAN", "starting_structure": "a calculated one from the Alexandria database"}, "values": {"sites": {"Sr": {"Vzz_1e21_V_per_m2": 1.51, "asymmetry": 0.0, "isotope": "87Sr", "quadrupole_coupling_size_MHz": 11.1, "highest_NQR_line_MHz": 1.85}, "Pt1": {"Vzz_1e21_V_per_m2": null}, "Pt2": {"Vzz_1e21_V_per_m2": null}, "As": {"Vzz_1e21_V_per_m2": -4.86, "asymmetry": 0.0, "Vzz_axis": "along c (towards a neighbouring Pt)", "isotope": "75As", "quadrupole_coupling_size_MHz": 36.6, "highest_NQR_line_MHz": 18.3}}}, "ground_state": {"method": "r²SCAN", "program": "dft", "energy_above_hull_meV_per_atom": 55, "magnetic_order": "none"}, "notes_on_the_results": {"notes": ["In 10²¹ V/m², Vzz comes out as −11.1 (asymmetry 0.00) at Pt1 and −5.52 (asymmetry 0.02) at Pt2. That isn't given as a value, since it's what is left of large parts that cancel, on which our codes have disagreed.", "By Löwdin's projections, As's p orbital along the axis of Vzz holds 1.18 electrons, and the two across it 1.16 each on average. These counts move charge from anions to cations, so they compare only between sites with like neighbours, and to about 0.03 electron. In our tests an imbalance of under 0.2 electron followed the gradient poorly.", "At Sr, a coarser mesh of k-points may change the gradient by up to a quarter, or by 0.04 × 10²¹ V/m² where it is small."]}, "run_times": {"this_property": ["r²SCAN single point with electric field gradients, 2 runs (5 atoms): 29 s (1,944 k-points) and 61 s (4,000 k-points) on 4 vCPUs.", "r²SCAN single point (5 atoms, 864 k-points): 27 s on 4 vCPUs (Intel Xeon).", "Together these used 7.8 vCPU-minutes."]}}